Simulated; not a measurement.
{"step": "CH3O* → CH3* + O*", "face": "Rh(211)", "about": "Part of a network of reactions for the thermal atomic layer deposition of Rh on itself. The slab was cut from the crystal at rev-vdW-DF2's lattice (a = 3.811 Å), and is 8.4 Å thick, with its lowest 50% of atoms held. It has (111) terraces three atoms wide, between (100) steps. In rev-vdW-DF2's tests of this slab with Cl, CO and an adatom, a finer k-mesh than the energies' moved an energy of adsorption by up to 0.02 eV (1.3%), a wider cell (where the site was the same) by 0.006 eV (0.4%), and more held layers by 0.03 eV (1.7%), where the percentages are of those energies' mean size. The clean slab has no moment in rev-vdW-DF2, but r²SCAN+rVV10 has a magnetic state that is 2 meV an atom lower, which isn't used.", "method": "Plane-wave PAW DFT in our DFT code. rev-vdW-DF2 made the structures and vibrations, from starts that learned potentials proposed, and r²SCAN+rVV10, optB88-vdW and RPBE are single points on those structures. optB88-vdW is close kin to rev-vdW-DF2, so their agreement shows little, and RPBE has no dispersion, so it binds large fragments too weakly. A star marks what is adsorbed. Each fragment is alone in its cell on a clean face, where a film that grows is crowded and rough. Energies are electronic, with no zero-point energy unless they say so. The slab is Rh72, with its lowest 36 atoms held, in a cell of 1.07 nm² by 25 Å, with a dipole correction. Its k-mesh is 2×2 shifted for structures and 3×3 for energies, which are extrapolated from a Gaussian smearing of 0.2 eV. Each energy had a search for lower electronic states. rev-vdW-DF2's also tested for a magnet, and the other methods have spin only where it found one. Wavenumbers are with the slab held still, so by the reduced mass the stretch of a bond to one of its atoms is too low, by up to about half where that atom is much the lighter. Reactants and products are each at their lowest found, and apart, from runs that aren't among those timed here. Atoms count as bonded within 1.22 times the sum of their covalent radii plus 0.1 Å, and hollows of different stacking aren't told apart.", "search": "The learned potential PET-MAD began 18 scans and 40 guesses with the bonds half made, and refined the lowest, which it also tried at 24 other places. Another learned potential climbed from 32 copies of the lowest tops. DFT tried 3 of the lowest paths, and a lower one may exist. Moves between sites and conformers are taken to be faster than the step. One calculator jumped between all these structures, which is the likely cause of any warning on its trajectory's energy.", "known_errors": ["Against 15 barriers of small molecules on Ru, Rh, Ir and NiAl, derived from measurements (three are those of functionals that match molecular beams, one of them RPBE), the mean absolute error was 0.41 eV (46% of the mean size) in rev-vdW-DF2, 0.50 (55%) in r²SCAN+rVV10, 0.35 (39%) in optB88-vdW and 0.16 (18%) in RPBE. On average rev-vdW-DF2 put the 7 from the gas 0.56 eV (77%) too low, the 5 splittings on the surface 0.29 eV (31%) too low and the 3 recombinations 0.28 eV (22%) too high. In rev-vdW-DF2, 29 differences between them of over 0.2 eV (0.87 on average) were 58% off, and 86% had the right sign. So rev-vdW-DF2 missed our pass mark (0.2 eV and 25%, with differences under 50% off and 85% right in sign). RPBE met it. Trends between faces are barely tested. No measured case had a halogen, a precursor or a large ligand, or was on Mo or a silicide.", "A random 162 steps were searched again on PET-MAD alone, about three times as hard and from another seed. In rev-vdW-DF2 its top was over 0.1 eV lower (about 14% of a typical barrier) in 24, and that much higher in 11. Only 10 of the lower ones were converged saddles that lead to the products, and those were at most 0.5 eV lower.", "As a test of the program alone, VASP made r²SCAN+rVV10 single points on the same structures for 1099 steps of smaller fragments without spin. Its barriers differed from our DFT code's by a mean 0.004 eV (0.6% of their mean size), and by at most 0.03."], "outcome": "The top is a saddle that was converged on DFT's forces, with a negative curvature along its mode. DFT relaxations from its two sides gave the structures before and after it. Those could stop at 0.05 eV/Å, so either may be a shelf and no true minimum.", "top_above_the_reactants_eV": {"rev-vdW-DF2": 1.46, "r²SCAN+rVV10": 1.56, "optB88-vdW": 1.48, "RPBE": 1.5, "range": "0.10 eV, 7% of their mean size (0.10 eV without RPBE)"}, "reaction_energy_eV": {"rev-vdW-DF2": -0.27, "r²SCAN+rVV10": -0.32, "optB88-vdW": -0.21, "RPBE": -0.25, "range": "0.11 eV, 42% of their mean size (0.11 eV without RPBE)", "signs": "agree"}, "rates": {"about": "By transition-state theory, at kT/h over the highest in free energy of the top and the two sides, with no tunnelling, diffusion or count of equivalent paths. Where two fragments meet, a constant is per site, and is to be multiplied by both coverages. The adsorbate's atoms vibrate harmonically on a rigid slab, with imaginary modes and those under 50 cm⁻¹ raised to that, which understates the entropy of what is loosely bound.", "°C": [200, 300, 400], "forward": {"rev-vdW-DF2_zero_point_change_to_the_top_eV": -0.1, "rev-vdW-DF2_prefactor_over_the_top_at_300_°C_per_s": "6.7e+12", "log10_rate_constant_per_s": {"rev-vdW-DF2": [-1.7, 0.9, 2.8], "r²SCAN+rVV10": [-2.8, 0.0, 2.0], "optB88-vdW": [-1.9, 0.7, 2.6], "RPBE": [-2.2, 0.5, 2.4], "range": [1.1, 0.9, 0.8], "range_without_RPBE": [1.1, 0.9, 0.8]}}, "backward": {"rev-vdW-DF2_zero_point_change_to_the_top_eV": 0.02, "rev-vdW-DF2_prefactor_over_the_top_at_300_°C_per_s": "9.6e+12", "log10_rate_constant_per_s": {"rev-vdW-DF2": [-5.7, -2.4, -0.1], "r²SCAN+rVV10": [-7.3, -3.8, -1.2], "optB88-vdW": [-5.3, -2.0, 0.2], "RPBE": [-5.9, -2.6, -0.2], "range": [2.0, 1.8, 1.4], "range_without_RPBE": [2.0, 1.8, 1.4]}}}, "in_rev-vdW-DF2": {"apart": {"CH3O*": "O to 2 Rh", "CH3*": "C to 2 Rh; H to 1 Rh", "O*": "O to 2 Rh"}, "along_the_path": {"before": {"eV_against_the_top_on_the_structures_mesh": -1.45, "parting_C1–O5_Å": 1.43, "bonded": "O to 2 Rh"}, "top": {"eV_against_the_top_on_the_structures_mesh": 0.0, "parting_C1–O5_Å": 1.88, "bonded": "C to 1 Rh; O to 2 Rh"}, "after": {"eV_against_the_top_on_the_structures_mesh": -1.48, "parting_C1–O5_Å": 2.87, "bonded": "C to 2 Rh; H to 1 Rh; O to 2 Rh"}}, "at_the_top": {"bonds_to_the_slab_Å": {"C1–Rh(s)": [2.28], "O5–Rh(s)": [1.95, 1.98]}, "own_bonds_Å": {"C1–H2": 1.09, "C1–H3": 1.12, "C1–H4": 1.09}, "bader_charge_e": -0.48, "bader_charges_e": {"C1": 0.01, "H2": 0.07, "H3": 0.06, "H4": 0.07, "O5": -0.71}, "work_function_eV": {"clean": 5.15, "with_it": 4.92}, "d_band_centre_of_the_bonded_atoms_when_clean_eV": -1.59, "largest_move_of_a_slab_atom_Å": 0.14, "wavenumbers_cm-1": "577i 82 127 156 250 335 465 735 844 1137 1335 1373 2770 3063 3156", "structure_Å": "C1 0.00 0.00 2.06; H2 -0.47 -0.31 2.99; H3 -0.53 0.86 1.58; H4 1.08 0.17 2.09; O5 0.15 -1.78 1.48; Rh(s) -0.90 -0.81 0.12; Rh(s) 1.24 -2.57 0.07"}}, "run_times": ["a search for a fragment's poses with the learned potential PET-MAD (77 atoms): 242 s on 16 vCPUs (Intel Xeon).", "a search for a step's saddles with the learned potential PET-MAD (77 atoms): 1,917 s on 16 vCPUs (Intel Xeon).", "rev-vdW-DF2 search for a saddle and its ends in our DFT code, with the learned potential PET-MAD choosing the steps, 2 runs (77 atoms): 562 to 1,200 s each on 16 vCPUs (AMD EPYC, Intel Xeon).", "rev-vdW-DF2 relaxation of a slab in our DFT code (72 atoms): 34 s on 16 vCPUs (AMD EPYC).", "rev-vdW-DF2 single point on a slab in our DFT code, with a search for lower electronic states, 3 runs (72 to 77 atoms): 25 to 363 s each on 16 vCPUs (AMD EPYC).", "r²SCAN+rVV10 single point on a slab in our DFT code, with a search for lower electronic states, 2 runs (72 to 77 atoms): 122 to 180 s each on 16 vCPUs (AMD EPYC).", "optB88-vdW single point on a slab in our DFT code, with a search for lower electronic states, 2 runs (72 to 77 atoms): 38 to 47 s each on 16 vCPUs (AMD EPYC).", "RPBE single point on a slab in our DFT code, with a search for lower electronic states, 2 runs (72 to 77 atoms): 29 to 53 s each on 16 vCPUs (AMD EPYC).", "searches for saddles and their ends with a learned potential, and not DFT (77 atoms): 33 s on one shared H100.", "rev-vdW-DF2 force constants of an adsorbate by finite differences in our DFT code (77 atoms): 471 s on 16 vCPUs (AMD EPYC)."]}